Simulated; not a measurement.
{"fragment": "Me-amd", "formula": "C4H9N2", "abbreviations": {"Me-amd": "N,N'-dimethylacetamidinate, C4H9N2"}, "face": "CoAl(110)", "about": "Part of a network of reactions for the thermal atomic layer deposition of CoAl on itself. The slab was cut from the crystal at rev-vdW-DF2's lattice (a = 2.839 Å), and is 6.2 Å thick, with its lowest 50% of atoms held and Al and Co outermost. It's the face that NiAl and RhAl have lowest in rev-vdW-DF2, and its surface energy is 5% above that of CoAl's own lowest, (210), at the middle of the film's range of chemical potentials. In rev-vdW-DF2's tests of this slab with Cl, CO and an adatom, a finer k-mesh than the energies' moved an energy of adsorption by up to 0.02 eV (0.8%), a wider cell (where the site was the same) by 0.006 eV (0.3%), and more held layers by 0.04 eV (1.9%), where the percentages are of those energies' mean size. The clean slab has no moment in rev-vdW-DF2, but r²SCAN+rVV10 has a magnetic state that is 41 meV an atom lower, which isn't used.", "method": "Plane-wave PAW DFT. rev-vdW-DF2 made the structures and vibrations, from starts that learned potentials proposed, and r²SCAN+rVV10, optB88-vdW and RPBE are single points on those structures. optB88-vdW is close kin to rev-vdW-DF2, so their agreement shows little, and RPBE has no dispersion, so it binds large fragments too weakly. A star marks what is adsorbed. Each fragment is alone in its cell on a clean face, where a film that grows is crowded and rough. Energies are electronic, with no zero-point energy unless they say so. The slab is Al32Co32, with its lowest 32 atoms held, in a cell of 0.91 nm² by 25 Å, with a dipole correction. Its k-mesh is 2×2 shifted for structures and 3×3 shifted for energies, which are extrapolated from a Gaussian smearing of 0.2 eV. Each energy had a search for lower electronic states. rev-vdW-DF2's also tested for a magnet, and the other methods have spin only where it found one. Free molecules and solids were relaxed in rev-vdW-DF2 too, in cells and meshes of their own, and each method has one cutoff for them and the slab. Atoms count as bonded within 1.22 times the sum of their covalent radii plus 0.1 Å, and hollows of different stacking aren't told apart. Wavenumbers are with the slab held still, so by the reduced mass the stretch of a bond to one of its atoms is too low, by up to about half where that atom is much the lighter.", "search": "The learned potential PET-MAD relaxed 112 starts, which were made by docking it at random sites. It then tried 96 changes to the lowest. Another learned potential relaxed 144 more starts. DFT relaxed 5 of the proposed structures.", "known_errors": ["Against 9 binding energies of H, O and small molecules on Ru, Rh and Ir, derived from measurements, the mean absolute error was 0.33 eV (29% of the mean size) in rev-vdW-DF2, 0.49 (43%) in r²SCAN+rVV10, 0.33 (29%) in optB88-vdW and 0.29 (25%) in RPBE. In rev-vdW-DF2, all of them were too strong. RPBE's error is mostly that of NH₃ and two alkanes, which it binds too weakly or not at all. In rev-vdW-DF2, 7 differences between them of over 0.2 eV (0.61 on average) were 25% off, and 100% had the right sign. So rev-vdW-DF2 missed our pass mark (0.2 eV and 25%, with differences under 50% off and 85% right in sign). Trends between faces are barely tested. No measured case had a halogen, a precursor or a large ligand, or was on Mo or a compound.", "A random 75 early fragments were searched again, about three times as hard and from another seed. In rev-vdW-DF2 that found a state over 0.1 eV lower (3% of a mean formation energy) in 6 of them, by at most 0.8 eV. The larger ones among them had had about 50 to 65 starts on PET-MAD, where later ones have 112."], "formation_energy_eV": {"reaction": "4 CH4(g) + 2 NH3(g) → Me-amd* + 6.5 H2(g)", "rev-vdW-DF2": 2.82, "r²SCAN+rVV10": 3.19, "optB88-vdW": 2.75, "RPBE": 4.9, "range": "2.15 eV, 63% of their mean size (0.44 eV without RPBE)", "signs": "agree"}, "in_rev-vdW-DF2": {"bonded": "N to 1 Co (×2)", "bonds_to_the_slab_Å": {"N5–Co(s)": [1.93], "N11–Co(s)": [1.93]}, "own_bonds_Å": {"C1–N5": 1.47, "N5–C6": 1.34, "C6–C7": 1.51, "C6–N11": 1.34, "N11–C12": 1.47}, "bader_charge_e": -0.48, "bader_charges_e": {"C1": 0.3, "N5": -1.09, "C6": 0.97, "C7": 0.01, "N11": -1.09, "C12": 0.3}, "work_function_eV": {"clean": 5.0, "with_it": 3.75}, "d_band_centre_of_the_bonded_atoms_when_clean_eV": -0.72, "largest_move_of_a_slab_atom_Å": 0.18, "wavenumbers_cm-1": "50 74 94 108 112 190 220 256 259 277 329 383 469 522 564 622 809 963 1000 1010 1065 1073 1092 1117 1122 1345 1352 1363 1390 1405 1418 1422 1437 1440 1462 1465 2880 2882 2944 2947 2948 2972 2973 3036 3067", "poses_and_their_eV_above_it_on_the_structures_mesh": [["N to 1 Co (×2)", 0.0], ["N to 1 Al and 1 Co (×2); C to 1 Co", 0.05], ["N to 1 Al and 1 Co; N to 1 Co", 0.08], ["N to 1 Al and 1 Co (×2); C to 1 Co", 0.09], ["N to 1 Al and 1 Co (×2)", 0.37]], "structure_Å": "C1 0.00 0.00 2.72; H2 0.70 -0.75 3.12; H3 -0.73 -0.54 2.10; H4 -0.55 0.47 3.56; N5 0.69 1.00 1.89; C6 1.43 1.91 2.55; C7 1.59 1.80 4.05; H8 2.55 2.20 4.38; H9 0.79 2.36 4.58; H10 1.53 0.76 4.38; N11 2.04 2.91 1.89; C12 2.75 3.89 2.72; H13 3.02 4.76 2.10; H14 2.13 4.26 3.56; H15 3.70 3.49 3.13; Co(s) 0.54 0.86 -0.03; Co(s) 2.12 3.10 -0.03"}, "run_times": ["a search for a fragment's poses with the learned potential PET-MAD (79 atoms): 646 s on 16 vCPUs (AMD EPYC).", "relaxations with a learned potential, and not DFT (79 atoms): 22 s on one shared H100.", "rev-vdW-DF2 relaxation of a slab, 6 runs (64 to 79 atoms): 17 to 334 s each on 16 vCPUs (AMD EPYC, Intel Xeon).", "rev-vdW-DF2 single point on a slab, with a search for lower electronic states, 4 runs (64 to 79 atoms): 11 to 944 s each on 16 vCPUs (AMD EPYC, Intel Xeon).", "r²SCAN+rVV10 single point on a slab, with a search for lower electronic states, 2 runs (64 to 79 atoms): 66 to 122 s each on 16 vCPUs (AMD EPYC).", "optB88-vdW single point on a slab, with a search for lower electronic states, 2 runs (64 to 79 atoms): 23 to 45 s each on 16 vCPUs (AMD EPYC).", "RPBE single point on a slab, with a search for lower electronic states, 2 runs (64 to 79 atoms): 18 to 38 s each on 16 vCPUs (AMD EPYC).", "rev-vdW-DF2 force constants of an adsorbate by finite differences in the DFT code, 3 runs (79 atoms): 290 to 413 s each on 16 vCPUs (AMD EPYC)."]}